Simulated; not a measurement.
{"formula": "Li4Pt3O8", "space_group": "R-3m", "property": "electric field gradients and quadrupole couplings", "method": {"name": "r²SCAN", "program": "dft", "known_error": "In our tests on 74 crystals, 83 quadrupole couplings of various elements lay typically 10% from the measured ones, and within 25% four times in five, though small ones can be far off."}, "notes": ["The gradients are for atoms at rest. Vzz is the tensor's principal value of largest size. A coupling is the size of eQVzz/h, for the isotope's tabulated quadrupole moment Q (Stone, IAEA, INDC(NDS)-0833, 2021). A site's number counts its element's sites in the structure's order.", "Spin–orbit coupling is left out, which can move the gradients at and beside Pt. In our tests it moved some heavy elements' by next to nothing, and Bi's in Bi₂Se₃ by over half.", "The remaining notes are on the crystal's structure and ground state.", "In our tests on compounds of Rh, Ir, Pd, Pt or Au with oxygen or a halogen, the gap in r²SCAN was typically 30 to 50% narrower than HSE06's, which may itself be too wide."], "values": {"sites": {"Li1": {"Vzz_1e21_V_per_m2": 0.017, "asymmetry": 0.0, "Vzz_axis": "along c", "isotope": "7Li", "quadrupole_coupling_size_MHz": 0.017, "highest_NQR_line_MHz": 0.008}, "Li2": {"Vzz_1e21_V_per_m2": 0.25, "asymmetry": 0.0, "Vzz_axis": "along c (towards a neighbouring Li)", "isotope": "7Li", "quadrupole_coupling_size_MHz": 0.241, "highest_NQR_line_MHz": 0.12}, "Li3": {"Vzz_1e21_V_per_m2": -0.025, "asymmetry": 0.0, "Vzz_axis": "along c (along its bonds to Li and O)", "isotope": "7Li", "quadrupole_coupling_size_MHz": 0.024, "highest_NQR_line_MHz": 0.012}, "Pt": {"Vzz_1e21_V_per_m2": null}, "O1": {"Vzz_1e21_V_per_m2": -5.74, "asymmetry": 0.0, "isotope": "17O", "quadrupole_coupling_size_MHz": 3.55, "highest_NQR_line_MHz": 1.07}, "O2": {"Vzz_1e21_V_per_m2": -13.9, "asymmetry": 0.33, "isotope": "17O", "quadrupole_coupling_size_MHz": 8.61, "highest_NQR_line_MHz": 2.53}}}, "structure": {"cell": {"a": 6.027, "c": 15.127}, "sites": [["Li", "3a", 0, 0, 0], ["Li", "3b", 0, 0, 0.5], ["Li", "6c", 0, 0, 0.3591], ["Pt", "9d", 0.5, 0, 0.5], ["O", "6c", 0, 0, 0.2328], ["O", "18h", 0.1611, 0.8389, 0.0938]], "relaxed_in": "r²SCAN", "starting_structure": "a calculated one from the Alexandria database"}, "ground_state": {"method": "r²SCAN", "program": "dft", "energy_above_hull_meV_per_atom": 40, "magnetic_order": "none"}, "notes_on_the_results": {"notes": ["In 10²¹ V/m², Vzz comes out as +21.0 (asymmetry 0.22) at Pt. That isn't given as a value, since it's what is left of large parts that cancel, on which our codes have disagreed."]}, "run_times": {"this_property": ["r²SCAN single point with electric field gradients (15 atoms, 6×6×6 k-mesh): 14 s on 4 vCPUs (Intel Xeon)."]}}